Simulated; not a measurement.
{"material": "amorphous Ba₀.₉Ga₀.₁O₁.₀₅ on 4H-SiC", "family": "amorphous insulators on GaN and silicon carbide", "design": {"channel": "4H-SiC", "host": "Ba", "guest": "Ga", "share": 0.1, "nitrogen": 0}, "what": "one cell of amorphous Ba₀.₉Ga₀.₁O₁.₀₅", "formula": "Ba41Ga4O47", "method": "Quenched from the melt with the learned potential PET-MAD, which also gave the vibrations, and relaxed with its cell in r²SCAN (our DFT code). The gap with vibrations is from one snapshot, so its difference from the gap at rest is noisy. A gap is at Γ. It passes over one filled level for every 20 anions, and up to as many empty ones that are spread over fewer than ten atoms. Our DFT code is version 0.2.0, and VASP is version 6.6.1, in our patched build r10. PET-MAD gives forces in two ways, as the gradient of its energy and by a quicker direct prediction, which needn't agree with it. This cell was quenched with the gradient, and the glasses in the method's own check against measurements with the direct forces. The optical permittivity is from r²SCAN in VASP.", "check_against_measurements": {"summary": "Barriers for holes were compared with 18 photoemission values from three groups, mostly of simple oxides on GaN. A change of insulator within one group's values was 0.63 eV off, against 1.03 eV for predicting no change, but among the metal oxides alone it was hardly better than predicting no change. Barriers for electrons failed the same check (1.6 eV off, no better than no change), and oxynitrides, the interface's own dipole and the other properties are unchecked.", "properties": {"barrier for holes": {"bar": "missed, with an error in a change of 0.63 eV, where 0.5 was allowed and predicting no change gives 1.03", "least_change_taken_as_resolved": "0.65 eV"}}, "failed": {"barrier for electrons": "an error in a change of 1.63 eV, against a bar of 0.50 and 1.60 for predicting no change"}}, "known_limit": "Against 12 measured cases on GaN and SiC, ten of this method's conduction edges were within about 0.8 eV, as often high as low. MgO's was about 3 eV too low, and that of an oxide of Al and Ti 1.5 eV too high. So a change in the barrier for electrons between insulators was no better than predicting none.", "caveats": ["By our own rule, a cell is partly crystallised if its cations' strongest Bragg peak is over half a perfect crystal's. Glassy ones have 0.15 to 0.4 of it, and some lie between.", "The hybrid's gaps of these glasses can miss those of real films by about 2 eV either way. Silica's is 9.9 eV against a measured 8.9 (Afanas'ev and Stesmans, 2000), and MgO's barriers on GaN are 2.3 eV for holes and 0.1 for electrons, against a measured 1.2 and 2.8 (Supardan and colleagues, 2019)."], "quench_ps": 13.8, "partly_crystallised": false, "density_g_cm3": 5.15, "optical_permittivity_zz": 3.565, "gap_ev": {"r2scan": 2.486, "hse06": 3.35, "dielectric_dependent_pbe0": 4.316, "dielectric_dependent_pbe0_with_vibrations": 4.0}, "cations": {"Ba": {"anions_around": 4.902, "median_bond_angstrom": 2.659}, "Ga": {"anions_around": 4.0, "median_bond_angstrom": 1.864}}, "largest_force_left_ev_angstrom": 0.024, "structure_from_learned_potential": {"lattice_angstrom": [[12.965, 0.0, 0.0], [0.0, 12.965, 0.0], [0.0, 0.0, 12.965]], "sites_fractional": [["O", 0.4278, 0.6548, 0.5565], ["Ba", 0.1927, 0.2697, 0.0348], ["Ba", 0.178, 0.5335, 0.846], ["Ba", 0.8829, 0.2839, 0.5203], ["Ga", 0.3304, 0.5583, 0.5997], ["Ba", 0.6534, 0.6352, 0.1581], ["Ba", 0.0711, 0.5486, 0.6013], ["Ba", 0.8044, 0.5438, 0.6959], ["O", 0.281, 0.9131, 0.9492], ["Ba", 0.0115, 0.988, 0.4792], ["O", 0.9916, 0.6021, 0.7773], ["O", 0.2966, 0.9028, 0.2017], ["O", 0.5496, 0.7563, 0.7733], ["Ba", 0.3543, 0.7681, 0.8156], ["Ba", 0.4697, 0.8978, 0.3174], ["O", 0.9856, 0.3673, 0.0243], ["O", 0.8136, 0.727, 0.188], ["O", 0.9778, 0.9735, 0.9316], ["O", 0.5421, 0.9467, 0.4862], ["Ba", 0.8268, 0.5283, 0.3651], ["Ba", 0.1807, 0.1243, 0.3108], ["O", 0.308, 0.3816, 0.9148], ["O", 0.3462, 0.5676, 0.1978], ["Ba", 0.5299, 0.3487, 0.5323], ["O", 0.3915, 0.4423, 0.6556], ["O", 0.9923, 0.5395, 0.2679], ["O", 0.8954, 0.4817, 0.5409], ["Ba", 0.7348, 0.8945, 0.2714], ["O", 0.2489, 0.6344, 0.6933], ["O", 0.1255, 0.3862, 0.6862], ["Ba", 0.1948, 0.3194, 0.5018], ["O", 0.05, 0.1841, 0.4458], ["O", 0.3692, 0.205, 0.1071], ["O", 0.0715, 0.8782, 0.6364], ["O", 0.5823, 0.0502, 0.9668], ["Ba", 0.7093, 0.0203, 0.5395], ["Ba", 0.4993, 0.2438, 0.9595], ["O", 0.4782, 0.1779, 0.762], ["O", 0.8266, 0.2177, 0.8494], ["O", 0.5774, 0.0147, 0.1975], ["Ba", 0.4922, 0.9892, 0.7947], ["Ba", 0.2585, 0.7256, 0.1034], ["O", 0.5406, 0.4192, 0.349], ["O", 0.582, 0.7331, 0.3178], ["Ba", 0.3948, 0.0605, 0.546], ["Ba", 0.3827, 0.3112, 0.2761], ["Ba", 0.1218, 0.9521, 0.0804], ["O", 0.0869, 0.9368, 0.2923], ["O", 0.7565, 0.476, 0.1594], ["Ba", 0.2399, 0.8058, 0.564], ["Ba", 0.0059, 0.3034, 0.821], ["Ba", 0.6785, 0.3062, 0.2648], ["O", 0.2792, 0.9566, 0.4214], ["Ba", 0.943, 0.5577, 0.0876], ["Ba", 0.4119, 0.4896, 0.0323], ["Ba", 0.1596, 0.9968, 0.8033], ["O", 0.6447, 0.4374, 0.6786], ["O", 0.7735, 0.8066, 0.8754], ["Ba", 0.7728, 0.0202, 0.8693], ["Ga", 0.6844, 0.8016, 0.7668], ["Ba", 0.9433, 0.7863, 0.7458], ["Ba", 0.3015, 0.2849, 0.7534], ["Ba", 0.5186, 0.5329, 0.7783], ["Ba", 0.1852, 0.5439, 0.3078], ["Ba", 0.9208, 0.1397, 0.0356], ["Ba", 0.4022, 0.0156, 0.0745], ["Ba", 0.4486, 0.5915, 0.3632], ["O", 0.782, 0.9952, 0.0877], ["O", 0.1512, 0.1851, 0.8593], ["Ba", 0.584, 0.7647, 0.5541], ["Ba", 0.9928, 0.7585, 0.2889], ["O", 0.0575, 0.7432, 0.1068], ["O", 0.6742, 0.9412, 0.7198], ["Ba", 0.6645, 0.2559, 0.7371], ["O", 0.1901, 0.3393, 0.2925], ["O", 0.6902, 0.2088, 0.088], ["O", 0.581, 0.4217, 0.9336], ["O", 0.8399, 0.9318, 0.421], ["Ba", 0.758, 0.3672, 0.9919], ["Ga", 0.6566, 0.0678, 0.0907], ["O", 0.6957, 0.2136, 0.5527], ["O", 0.3206, 0.6305, 0.9455], ["O", 0.2499, 0.5191, 0.4878], ["Ba", 0.8809, 0.8271, 0.0271], ["O", 0.7531, 0.728, 0.6627], ["O", 0.0801, 0.1396, 0.1415], ["Ba", 0.002, 0.3214, 0.2398], ["Ga", 0.2157, 0.8794, 0.3187], ["O", 0.1945, 0.7441, 0.3533], ["O", 0.3624, 0.2335, 0.4554], ["O", 0.8419, 0.338, 0.3481], ["O", 0.3253, 0.9396, 0.6909]]}, "structure_after_r2scan": {"lattice_angstrom": [[13.008, 0.361, 0.274], [0.361, 12.742, -0.562], [0.274, -0.562, 13.0]], "sites_fractional": [["O", 0.4233, 0.6431, 0.5672], ["Ba", 0.1799, 0.2784, 0.0508], ["Ba", 0.175, 0.5553, 0.882], ["Ba", 0.8489, 0.2919, 0.5408], ["Ga", 0.3272, 0.5493, 0.6058], ["Ba", 0.6733, 0.6956, 0.1551], ["Ba", 0.0746, 0.5549, 0.6292], ["Ba", 0.8027, 0.5569, 0.7427], ["O", 0.2749, 0.9142, 0.9431], ["Ba", 0.0373, 0.0039, 0.4681], ["O", 0.9841, 0.6384, 0.7989], ["O", 0.323, 0.8936, 0.2063], ["O", 0.5579, 0.7556, 0.7604], ["Ba", 0.3586, 0.7623, 0.8132], ["Ba", 0.4927, 0.9162, 0.3214], ["O", 0.9796, 0.3577, 0.0166], ["O", 0.8352, 0.7905, 0.1604], ["O", 0.9816, 0.9427, 0.9254], ["O", 0.5362, 0.9386, 0.5095], ["Ba", 0.8247, 0.5542, 0.4429], ["Ba", 0.2253, 0.1142, 0.2835], ["O", 0.3018, 0.3825, 0.939], ["O", 0.3393, 0.5204, 0.1976], ["Ba", 0.5311, 0.3235, 0.5157], ["O", 0.3926, 0.4293, 0.6497], ["O", 0.9717, 0.5735, 0.319], ["O", 0.9031, 0.4803, 0.5908], ["Ba", 0.7979, 0.9844, 0.226], ["O", 0.2472, 0.6307, 0.7108], ["O", 0.1329, 0.3957, 0.7074], ["Ba", 0.1983, 0.3169, 0.4967], ["O", 0.039, 0.2005, 0.4495], ["O", 0.3343, 0.1584, 0.1139], ["O", 0.0753, 0.8915, 0.6259], ["O", 0.5805, 0.0614, 0.9668], ["Ba", 0.7189, 0.9945, 0.5327], ["Ba", 0.4598, 0.2301, 0.952], ["O", 0.4624, 0.1655, 0.744], ["O", 0.8184, 0.211, 0.8431], ["O", 0.6005, 0.0159, 0.1911], ["Ba", 0.4985, 0.979, 0.7728], ["Ba", 0.2609, 0.6998, 0.1249], ["O", 0.5281, 0.4194, 0.3565], ["O", 0.5707, 0.7306, 0.3245], ["Ba", 0.385, 0.0646, 0.5561], ["Ba", 0.3929, 0.3124, 0.2543], ["Ba", 0.124, 0.9422, 0.0769], ["O", 0.1072, 0.9177, 0.2789], ["O", 0.7406, 0.5098, 0.1284], ["Ba", 0.2487, 0.7979, 0.5584], ["Ba", 0.9968, 0.3147, 0.8139], ["Ba", 0.6829, 0.3669, 0.2521], ["O", 0.2708, 0.9576, 0.4296], ["Ba", 0.9392, 0.5287, 0.1247], ["Ba", 0.4364, 0.4914, 0.0244], ["Ba", 0.1606, 0.9928, 0.7993], ["O", 0.6653, 0.4232, 0.6603], ["O", 0.772, 0.7871, 0.8654], ["Ba", 0.7699, 0.01, 0.8919], ["Ga", 0.6915, 0.795, 0.7541], ["Ba", 0.9335, 0.8136, 0.7159], ["Ba", 0.2927, 0.2971, 0.7611], ["Ba", 0.5255, 0.5244, 0.7555], ["Ba", 0.1695, 0.5343, 0.3179], ["Ba", 0.9518, 0.1519, 0.0012], ["Ba", 0.4123, 0.9798, 0.0609], ["Ba", 0.4297, 0.5974, 0.3592], ["O", 0.7695, 0.1281, 0.0857], ["O", 0.1313, 0.1887, 0.8639], ["Ba", 0.5772, 0.7483, 0.5447], ["Ba", 0.9745, 0.7734, 0.2915], ["O", 0.0803, 0.6672, 0.0746], ["O", 0.6967, 0.9364, 0.7213], ["Ba", 0.651, 0.2433, 0.7365], ["O", 0.1807, 0.3294, 0.2932], ["O", 0.5734, 0.255, 0.116], ["O", 0.5745, 0.3849, 0.8952], ["O", 0.8691, 0.9366, 0.3962], ["Ba", 0.7302, 0.3371, 0.993], ["Ga", 0.6263, 0.1154, 0.0981], ["O", 0.6862, 0.1849, 0.5445], ["O", 0.3446, 0.6343, 0.9498], ["O", 0.2442, 0.5188, 0.4948], ["Ba", 0.9308, 0.7602, 0.974], ["O", 0.7606, 0.7142, 0.6389], ["O", 0.0707, 0.1297, 0.1466], ["Ba", 0.9942, 0.2803, 0.2869], ["Ga", 0.2352, 0.8691, 0.3187], ["O", 0.2364, 0.7304, 0.3447], ["O", 0.3603, 0.213, 0.4272], ["O", 0.8231, 0.3654, 0.3756], ["O", 0.3281, 0.9284, 0.6895]]}, "run_times": ["r²SCAN and HSE06 on the channel's crystal in our DFT code (8 atoms): 8 s on 16 vCPUs (Intel Xeon).", "melt and quench of the insulator on the channel with PET-MAD, 10 runs (264 atoms): 776 to 1,797 s each on 16 vCPUs (AMD EPYC, Intel Xeon).", "r²SCAN relaxation of the stack in our DFT code, 10 runs (360 atoms): 329 to 662 s each on 16 vCPUs (Intel Xeon).", "melt, quench and vibrations of the glass with PET-MAD, on its energy's gradient, 6 runs (92 atoms): 2,334 to 3,340 s each on 4 vCPUs (AMD EPYC).", "r²SCAN relaxation of the glass in our DFT code, 6 runs (92 atoms): 345 to 760 s each on 16 vCPUs (AMD EPYC, Intel Xeon).", "levels of the glass in our DFT code, once with HSE06 and twice with dielectric-dependent PBE0, 6 runs (92 atoms): 337 to 489 s each on 16 vCPUs (AMD EPYC)."]}